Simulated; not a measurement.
{"what": "One Xe atom of 6.8 eV hits bare Pt(111), at 30° from the normal, as an ion from a plasma would", "aimed_at": "point 3 of an evenly scattered sequence, travelling at 234° from the x axis", "series": "Other records change one of the energy, the projectile, the angle, the aim and the surface.", "method": "Born–Oppenheimer dynamics on r²SCAN forces from plane-wave PAW DFT in VASP, at a cutoff of 400 eV, with the PAW files Pt and Xe_GW, the Γ point, Gaussian smearing of 0.2 eV and no dipole correction. Our script moved the atoms by velocity Verlet, with a varying time step. The slab was relaxed in r²SCAN, to forces of 0.02 eV/Å, and starts at rest, with no thermal or zero-point motion. The Xe arrives as a neutral atom with 6.8 eV far from the surface, and stands for an ion that has been neutralised on its way in. The atoms at the slab's back are on weak springs, with friction and a mass of at least 16 daltons, so that they take up the shock as a deep solid would. Atoms over 5.5 Å to the side of the first contact have a weaker friction, which takes up what would have spread sideways, unless the projectile has touched them or they're off their sites. Spin-polarised states are tried as atoms come loose, but only for H and for those with two or more unpaired electrons when free, and not always for fast ones, which can be taken out from 1 Å beyond a bond's length. If a trial's state is lower, and the atom or group that gains the moment is loose, that gets the difference back as motion, having been pulled back by too high a state. Otherwise the difference is lost. Whatever comes clear of the slab is taken out of the cell, and its energy is corrected for the rest of its way by calculating it and the slab apart. The run ends 60 fs after the last atom had 1 eV or was on its way out, or at a limit of time or steps. It goes on for up to 510 fs after the hardest collision while a halogen, or a projectile heavier than He, is driven in and most of the energy is potential, since it may then rebound. If a bond has changed, an atom other than H is over 2 Å from its place, or the slab has gained or lost an atom, it's then relaxed with its back held, which is a sudden quench.", "surface": "The slab was cut from the bulk crystal, with 5 atomic layers. The lowest 2 are held at the bulk's places. For this impact it was repeated sideways, to 2.33 times the area. The cell is Pt₁₄₀, over 187 Å², and 9.0 Å thick. Here only 28 atoms count as its back, and the rest are free.", "known_errors": "This is one trajectory, and no yield or mean. The first collision changes smoothly with the aim and the energy, but what leaves and what damage stays can change wholly with a shift of a few tenths of an Å, as a real surface's vibrations would bring. The surface is undamaged, where one under a plasma is soon disordered. The electrons stay in their ground state, so an ion's neutralisation energy and any heating of the electrons are left out. The usual cells' sizes and frictions were tested with the learned potential NEP89 and a ZBL repulsion, on 780 impacts of Ar at 25 to 75 eV on 13 surfaces, against cells of about 800 to 1,500 atoms, which for the amorphous ones were wider but no deeper. The projectile's fate was the same in 97%, and the energy that it kept differed by a mean 0.4% of the impact's. Where either cell lost an atom off its top, both lost as many in about 70%. The counts of broken bonds differed by 28% of their mean. In r²SCAN this method passed our check against measured scattering and trapping of noble gases on Pt and W, which doesn't test damage or sputtering. For Xe of 4 to 14 eV on Pt(111), the 89 of 96 trajectories that left at the measured angles lost a mean 47% of their energy, against 53% measured at 800 K (Rettner, Barker and Bethune, Phys. Rev. Lett. 67, 2183 (1991), read off a later replot). Their mean error was 11% of the loss, and 34% of its larger changes, of which 94% had the right sign. That met the mark that we had set beforehand. Of He atoms of 8, 15 and 25 eV on W(100), in a narrower cell of 64 atoms with the c(2×2) reconstruction, 0 of 32, 4 of 32, 9 of 32 weren't reflected, which a thin slab and a short run overstate, against 1%, 6%, 20% measured (van Gorkum and Kornelsen, Radiat. Eff. 52, 25 (1980)). That met the mark that we had set beforehand.", "depths": "Depths count down from the host's top, which is the highest atom of its own elements in the slab at rest, outside any loose molecule, and are negative above that. Bonds are judged by distance.", "first_atoms_near_the_line_of_flight_in_r²SCAN": [{"atom": "Pt", "depth_Å": 0.0, "off_the_line_by_Å": 0.92, "bonded_to": "9 Pt", "its_shortest_bond_Å": 2.77, "Bader_charge_e": -0.05}, {"atom": "Pt", "depth_Å": 0.0, "off_the_line_by_Å": 1.86, "bonded_to": "9 Pt", "its_shortest_bond_Å": 2.77, "Bader_charge_e": -0.05}, {"atom": "Pt", "depth_Å": 2.33, "off_the_line_by_Å": 1.77, "bonded_to": "12 Pt", "its_shortest_bond_Å": 2.77, "Bader_charge_e": 0.04}, {"atom": "Pt", "depth_Å": 2.33, "off_the_line_by_Å": 1.12, "bonded_to": "12 Pt", "its_shortest_bond_Å": 2.77, "Bader_charge_e": 0.04}], "outcome_in_r²SCAN": "The Xe is reflected, and keeps 2.45 eV (36.0% of its energy). Nothing else leaves within 372 fs. No bond is left broken or new.", "the_trajectory_in_r²SCAN": {"fs": 372, "steps": 71, "the_projectile's_greatest_depth_Å": -1.64, "its_closest_approaches_Å": {"Pt": 2.18}, "what_came_clear": [{"what": "Xe", "through": "the top", "clear_after_fs": 312, "kinetic_energy_far_away_eV": 2.45, "degrees_from_the_normal": 37, "turned_by_degrees": 115, "cost_of_the_rest_of_its_way_when_taken_out_eV": 0.05}], "greatest_kinetic_energy_of_one_of_the_slab's_atoms_eV": {"Pt": {"in_the_trajectory": 1.79, "from_a_head-on_collision_of_two_free_atoms": 6.54}}, "where_the_energy_is_at_the_end_eV": {"the_motion_of_all_that_left": 2.45, "the_motion_of_all_that_stayed": 2.21, "potential_energy": 1.23, "taken_up_by_friction": 0.86, "lost_by_the_total's_error": 0.05}, "some_steps": {"columns": ["fs", "the projectile's depth, Å", "its kinetic energy, eV", "its nearest atom, Å", "the slab's kinetic energy, eV", "the potential energy, eV"], "rows": [[1.3, -4.36, 6.8, "Pt 4.43", 0.0, -0.06], [24.1, -3.74, 6.85, "Pt 3.81", 0.0, -0.11], [44.5, -3.17, 6.85, "Pt 3.27", 0.0, -0.1], [65.2, -2.61, 6.53, "Pt 2.79", 0.0, 0.21], [86.9, -2.07, 5.15, "Pt 2.42", 0.07, 1.52], [113.9, -1.66, 1.72, "Pt 2.18", 1.2, 3.85], [119.8, -1.64, 1.33, "Pt 2.19", 1.74, 3.69], [161.8, -2.0, 2.17, "Pt 2.83", 1.84, 2.74], [197.8, -2.54, 2.55, "Pt 3.21", 1.74, 2.41], [233.8, -3.11, 2.6, "Pt 3.66", 1.23, 2.79], [269.8, -3.69, 2.55, "Pt 4.16", 1.29, 2.64], [305.8, -4.25, 2.5, "Pt 4.68", 1.63, 2.17], [347.8, null, null, null, 2.07, 1.52]]}}, "the_hardest_collision": {"about": "The step with the greatest force on the projectile, before anything had left. Its potential energy counts from the slab at rest and the projectile far away, and is a single point in each method on r²SCAN's structures. ", "fs": 113.9, "depth_Å": -1.66, "nearest_atom": "Pt", "distance_Å": 2.18, "r²SCAN_force_eV_per_Å": 11.7, "the_projectile's_kinetic_energy_eV": 1.72, "potential_energy_eV": {"r²SCAN": 3.85, "r²SCAN+rVV10": 3.5, "PBEsol": 3.14, "RPBE": 4.78}, "the_methods'_spread": "1.64 eV, which is 24% of the impact's energy"}, "starting_structure": {"about": "36 atoms at and beneath the first contact, relaxed in r²SCAN. All places are in Cartesian Å, with x and y from the aim, and z from the host's top. The line of flight crosses x = y = 0 at z = 2.00.", "cell": [[14.422, 2.776, 0.0], [-9.615, 11.102, 0.0], [0.0, 0.0, 23.0]], "atoms": ["Pt 0.03 -1.53 0.00", "Pt -2.37 -0.14 0.00", "Pt 2.43 2.64 0.00", "Pt -2.37 2.64 0.00", "Pt 2.44 -2.91 0.00", "Pt 4.84 1.25 0.00", "Pt 0.03 -4.30 0.00", "Pt -4.78 1.25 0.00", "Pt 2.44 5.41 0.00", "Pt 4.84 4.03 0.00", "Pt 0.03 1.25 0.00", "Pt 2.44 -0.14 0.00", "Pt 0.03 4.03 0.00", "Pt -2.37 -2.91 0.00", "Pt 4.84 -1.52 0.00", "Pt -4.78 -1.53 0.00", "Pt -2.37 5.41 0.00", "Pt -0.77 -0.13 -2.33", "Pt 1.64 1.25 -2.33", "Pt 1.63 -1.52 -2.33", "Pt -0.77 2.64 -2.33", "Pt -0.77 -2.91 -2.33", "Pt -3.17 1.25 -2.33", "Pt 4.04 -0.13 -2.33", "Pt 1.64 4.03 -2.33", "Pt -3.17 -1.52 -2.33", "Pt 4.04 2.64 -2.33", "Pt 1.64 -4.30 -2.33", "Pt -3.17 4.03 -2.33", "Pt 4.04 -2.91 -2.33", "Pt -0.77 5.42 -2.33", "Pt 0.83 -0.13 -4.62", "Pt -1.57 1.26 -4.62", "Pt 0.83 2.64 -4.62", "Pt -1.57 -1.52 -4.62", "Pt 3.24 1.26 -4.62"]}, "run_times": ["r²SCAN relaxation in VASP (140 atoms): 4,048 s on 32 vCPUs (AMD EPYC).", "single points of a free atom or molecule in VASP, in several spin states (r²SCAN) (1 atoms): 139 s on 16 vCPUs (AMD EPYC).", "a leg of a r²SCAN trajectory in VASP (141 atoms): 7,415 s on 32 vCPUs (AMD EPYC).", "single points in VASP (r²SCAN, r²SCAN+rVV10, PBEsol, RPBE), 2 runs (140 to 141 atoms): 1,139 to 1,555 s each on 32 vCPUs (Intel Xeon).", "single points of a free atom or molecule in VASP, in several spin states (r²SCAN, r²SCAN+rVV10, PBEsol, RPBE) (1 atoms): 111 s on 16 vCPUs (AMD EPYC).", "r²SCAN single point in VASP, with Bader's charges by critic2 (140 atoms): 1,088 s on 32 vCPUs (Intel Xeon)."]}